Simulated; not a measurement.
{"formula": "Ba2MgPtAu", "space_group": "P4/nmm", "property": "relaxed structure and formation energy", "method": {"name": "r²SCAN", "program": "our DFT code", "known_error": "On alloys and other crystals with few anions or none in our tests, it missed measured formation enthalpies by 0.05 eV per atom and volumes by 1.5% on average. Its competing phases and elements may have used any of our builds. Put on one zero, their energies agreed within 0.13 meV per atom in nine of ten, but about one magnetic run in fifty ended in another state."}, "notes": ["A learned potential took the relaxation's first steps, and DFT finished it. No distortion of lower symmetry was looked for, except any that an order of spins or orbitals brings, so the crystal may be unstable against one.", "The values with spin–orbit coupling rest on a further run, with no atom moved. All the others leave it out. In our tests on six compounds, our DFT code and VASP differed by 0.01 eV per atom on average in the coupling's effect on the formation energy.", "The hull is built from a list of measured and predicted phases of these elements, in the same method. Most of those were relaxed by a learned potential and then loosely by DFT, which in a few left the potential's cell as it was.", "In our tests the cohesive energies of 22 transition metals missed by 0.4 eV per atom on average, and a compound carries its elements' errors in proportion.", "The states at the Fermi level are averaged over about 0.1 eV.", "A label such as Ba1 counts that element's sites, in the structure's order.", "The formation energy is relative to bcc Ba, hcp Mg, fcc Pt and fcc Au.", "Our list of phases has no other structure of this formula, so none was compared."], "structure": {"origin_choice": 2, "cell": {"a": 4.508, "c": 15.67}, "sites": [["Ba", "2c", 0.25, 0.25, 0.1973], ["Ba", "2c", 0.25, 0.25, 0.5955], ["Mg", "2a", 0.75, 0.25, 0], ["Pt", "2c", 0.25, 0.25, 0.3913], ["Au", "2c", 0.25, 0.25, 0.8974]], "relaxed_in": "r²SCAN", "before_relaxation": {"source": "a calculated one from the Alexandria database", "space_group": "P4/nmm", "origin_choice": 2, "cell": {"a": 4.561, "c": 15.769}, "sites": [["Ba", "2c", 0.25, 0.25, 0.1961], ["Ba", "2c", 0.25, 0.25, 0.5952], ["Mg", "2a", 0.75, 0.25, 0], ["Pt", "2c", 0.25, 0.25, 0.3902], ["Au", "2c", 0.25, 0.25, 0.8974]]}}, "values": {"formation_energy_eV_per_atom": -0.71, "energy_above_hull_meV_per_atom": 57, "cohesive_energy_eV_per_atom": 3.69, "band_gap_eV": 0.0, "states_at_fermi_level_per_eV_per_atom": 0.62, "unenhanced_sommerfeld_coefficient_mJ_per_K2_per_mol_of_atoms": 1.46, "density_g_per_cm3": 7.21, "volume_Å3_per_atom": 31.84, "magnetic_order": "none", "formation_energy_with_spin_orbit_eV_per_atom": -0.683, "band_gap_with_spin_orbit_eV": 0.0, "states_at_fermi_level_with_spin_orbit_per_eV_per_atom": 0.59, "dimensions_of_bonding": 3, "is_polar": false, "nearest_neighbours_Å": {"Mg–Au": 2.77, "Ba–Pt": 3.04}, "neighbours": {"Ba1": "1 Pt at 3.04 Å and 4 Au at 3.52 Å", "Ba2": "5 Pt (4 at 3.19 and 1 at 3.20 Å) [square pyramid]", "Mg": "4 Au at 2.77 Å and 4 Mg at 3.19 Å", "Pt": "6 Ba (1 at 3.04, 4 at 3.19 and 1 at 3.20 Å) [octahedron, angles 86 to 94°]", "Au": "4 Mg at 2.77 Å and 4 Ba at 3.52 Å"}, "shortest_distances_of_other_pairs_Å": {"Ba–Mg": 3.83}, "lowest_mixture_of_other_formulas": [{"formula": "BaMgPt", "space_group": "P4/nmm", "share_of_atoms": 0.6, "formation_energy_eV_per_atom": -0.753, "structure_is_from": "OQMD"}, {"formula": "BaAu", "space_group": "Pnma", "share_of_atoms": 0.4, "formation_energy_eV_per_atom": -0.789, "structure_is_from": "the Materials Project"}], "energy_above_that_mixture_meV_per_atom": 57}, "notes_on_the_results": {"notes": ["No lower state came from starting with parallel spins."]}, "run_times": {"relaxation_and_ground_state": ["The learned potential PET-MAD, first guess at the structure, which DFT may not use (10 atoms): 10 s on 4 vCPUs (AMD EPYC).", "Our DFT code, r²SCAN single point, 5 runs (10 atoms): from 15 s (128 k-points, light settings) to 33 s (128 k-points, spin-polarised, light settings) on 4 vCPUs (Intel Xeon), summing to 2.2 min.", "Our DFT code, r²SCAN relaxation (10 atoms, 128 k-points, 5 steps): 14 s on 16 vCPUs (AMD EPYC).", "Our DFT code, r²SCAN single point with band energies (10 atoms, 144 k-points, bands at 102 k-points): 11 s on 16 vCPUs (AMD EPYC).", "Our DFT code, r²SCAN single point with density of states (10 atoms, 98 k-points, 784-point k-mesh for the density of states): 10 s on 16 vCPUs (AMD EPYC).", "Our DFT code, r²SCAN+SOC single point with density of states (10 atoms, 98 k-points, 784-point k-mesh for the density of states): 30 s on 16 vCPUs (AMD EPYC).", "Together these used 27 vCPU-minutes."]}}